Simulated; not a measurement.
{"capacitor": "A film of polar (Pca2₁) ZrO₂ (001), 8 cation planes thick, at the polar bulk's lattice, between Mo(110) electrodes, with 1/2 O removed for each outermost cation at the top face", "model": "It's a periodic stack at 0 K, which starts as one domain with abrupt, coherent interfaces, though the search may move their outermost anions. One slab of the electrode joins the film's top to the next image's bottom, which shorts the capacitor. The cell's area is 80.0 Å², each plane has 6 of the film's cations, and the electrodes are strained onto it. Unless a change is named, the film starts stoichiometric, with each face ending in half of a plane of O, one for each outermost cation. Polarisation is counted from the cubic fluorite's, with every O kept between its two planes of cations.", "method": "Plane-wave PAW DFT in VASP 6.6.1 at 520 eV, with 2 irreducible k-points, Gaussian smearing of 0.15 eV and no spin. For each face the learned potential PET-MAD proposed structures, from a basin-hopping search of the registry and the outermost atoms' places, at one orientation of the electrode. Where it found several low ones, they were ranked by three DFT steps each, in a film of 6 cation planes whose middle was held as in the bulk. The whole stack's atoms and its third cell vector were then relaxed in r²SCAN+rVV10, with PET-MAD proposing the steps. Every other method is a single point on that structure. A barrier is the distance from the Fermi level to the film's band edge, extrapolated to its outermost cations along the straight line of the electrostatic potential at its middle's atoms, whose slope is the field. In a polar (001) fluorite that line is fitted with a tail from each face, which falls to 31% a plane, so its field is the one that the middle would have without the faces' distortions. r²SCAN+rVV10's edges are those of a crystal that repeats the film's middle, on a Γ-centred mesh and without spin–orbit coupling. Each other method's edges are those, moved by its difference from r²SCAN+rVV10 in the bulk. r²SCAN+rVV10, PBEsol, LDA and RPBE, whose gaps are too small, are each self-consistent in the whole stack, as is TASK, whose gap is wider. The values with HSE06's edges keep r²SCAN+rVV10's potential and Fermi level in the stack. The polarisation is the Berry phase of the crystal that repeats the middle, and the displacement field adds the electrons' response to the film's field, by PBEsol's optical permittivity. A layer's offset is null where it lacks a fifth or more of the bulk's anions. A contact is a pair within 1.2 times the sum of its covalent radii, and isn't a bond where anions lie between two metals.", "known_errors": "These ideal interfaces miss our marks against measured ones, which are rough, oxidised and full of defects. Our 52 barriers with HSE06's edges are a mean of 0.6 eV (28%) off, counting three that we couldn't calculate as wholly wrong, and their changes between electrodes 0.47 eV (94%), with 71% of signs right. In GaN the Fermi level always came out too near the valence band, by up to 1.2 eV. In our own tests, HSE06 in the whole stack differed from its edges alone by a mean of 0.15 eV, and by up to 0.7 (25%). An electrode twice as thick moved two stacks' barriers by up to 0.07 eV (3%), and Quantum ESPRESSO matched VASP's PBEsol barriers to a mean of 0.01 eV (under 1%). The barriers' changes on switching also miss our mark. Eight are a mean of 0.7 eV (130%) from measured ones, which is worse than guessing no change. SrRuO₃'s screening length on BaTiO₃ is 2.1 and 3.4 times two measured ones. An electrode twice as thick moved two stacks' changes by 0.05 eV (14 and 10%). The four built-in voltages that we checked against measurements were a mean of 1.3 V (about 190%) off, and two had the wrong sign. These energies have no measured values to be checked against. Faces of nearly the same energy can have very different barriers, and the search can miss a lower one. Between HfO₂, Hf₀.₅Zr₀.₅O₂ and ZrO₂ on one electrode, beyond the usual shift between those films, 30% of the barriers differed by over 0.25 eV (14% of their mean), and the worst by 2.5 eV, which can reverse the change on switching. So such a difference may come from the face that was found, and not from the film or electrode.", "numerical_checks": {"polarised_upwards": "The relaxation took 5 DFT points, and left a largest force of 0.030 eV/Å. With the faces' tails fitted, r²SCAN+rVV10's voltage across the film, as the top's barrier less the bottom's, is -0.35 V, where a plain line gives -0.50. A single point with spin ended with no moment over 0.05 µB. A finer k-mesh moves PBEsol's barriers by up to 0.008 eV (0.2% of its gap), and the voltage across the film from -0.297 to -0.291 V (by 2%).", "polarised_downwards": "The relaxation took 7 DFT points, and left a largest force of 0.018 eV/Å. With the faces' tails fitted, r²SCAN+rVV10's voltage across the film, as the top's barrier less the bottom's, is -0.07 V, where a plain line gives 0.10. A single point with spin ended with no moment over 0.05 µB. A finer k-mesh moves PBEsol's barriers by up to 0.011 eV (0.3% of its gap), and the voltage across the film from -0.056 to -0.067 V (by 18%)."}, "the_film's_bulk": {"lattice": "stress-free", "atoms_in_its_cell": 12, "that_cell's_r²SCAN+rVV10_edges_A": [5.269, 5.059, 5.081], "angles_deg": [90.0, 90.0, 90.0], "gaps_eV": {"r²SCAN+rVV10": 4.39, "PBEsol": 3.83, "LDA": 3.79, "RPBE": 3.93, "TASK": 5.1, "HSE06": 5.53}, "the_polar_phase's_r²SCAN+rVV10_polarisation_across_the_film_uC_per_cm2": 54.3, "its_PBEsol_optical_permittivity": 5.43}, "the_electrodes": {"crystal": "bcc Mo", "face": "Mo(110)", "r²SCAN+rVV10_bulk_a_b_c_A": [3.14, 3.14, 3.14], "principal_strains_to_fit_the_film_percent": [3.0, 1.2], "atomic_planes": 5, "atoms_in_its_first_plane": {"Mo": 11}}, "on_switching": {"about": "Each polarity has its own lowest interfaces, so these include any change in their bonding or registry, which a real electrode may not follow. The effective screening length is ε₀ times the barrier's change over the displacement field's, and is negative where that bonding outweighs the imperfect screening.", "the_bottom_electrode": {"electron_barrier_with_the_polarisation_pointing_away_less_towards_it_eV": {"r²SCAN+rVV10": -0.02, "PBEsol": -0.02, "LDA": -0.02, "RPBE": -0.03, "TASK": -0.03, "the_methods_agree_in_sign": "too close to tell", "PBEsol_on_a_finer_k-mesh": -0.03}, "r²SCAN+rVV10_effective_screening_length_A": -0.002}, "the_top_electrode": {"electron_barrier_with_the_polarisation_pointing_away_less_towards_it_eV": {"r²SCAN+rVV10": 0.3, "PBEsol": 0.26, "LDA": 0.25, "RPBE": 0.27, "TASK": 0.35, "the_methods_agree_in_sign": "yes", "PBEsol_on_a_finer_k-mesh": 0.26}, "r²SCAN+rVV10_effective_screening_length_A": 0.026}, "built-in_voltage_as_the_top's_electron_barrier_less_the_bottom's_interpolated_to_no_displacement_field_V": {"r²SCAN+rVV10": -0.21, "PBEsol": -0.18, "LDA": -0.18, "RPBE": -0.19, "TASK": -0.25, "the_methods_agree_in_sign": "yes"}, "mean_of_the_two_electron_barriers_upwards_less_downwards_eV": {"r²SCAN+rVV10": -0.16, "PBEsol": -0.14, "LDA": -0.14, "RPBE": -0.15, "TASK": -0.19, "the_methods_agree_in_sign": "yes"}, "energy_polarised_upwards_less_downwards_J_per_m2": {"r²SCAN+rVV10": 0.09, "PBEsol": 0.07, "LDA": 0.05, "RPBE": 0.12, "the_methods_agree_in_sign": "yes", "PBEsol_on_a_finer_k-mesh": 0.05}, "r²SCAN+rVV10_voltage_on_the_top_electrode_that_would_make_both_equally_stable_to_first_order_V": -0.09}, "what_the_change_does": {"about": "These are against the same capacitor with no change. The changed face was searched afresh, so they include any change in its reconstruction or registry, which can outweigh a small change's own effect. The O goes to O₂ at 0 K, with no zero-point energy or correction of the molecule's binding.", "without_the_change": "It stays polar, with 98% of the bulk's polarisation across its middle.", "polarised_upwards": {"outcome": "It stays polar, with 92% of the bulk's polarisation across its middle.", "shift_of_the_top's_electron_barrier_eV": {"r²SCAN+rVV10": -0.35, "PBEsol": -0.31, "LDA": -0.29, "RPBE": -0.32, "TASK": -0.41, "the_methods_agree_in_sign": "yes"}, "energy_of_the_change_eV_for_each_atom_removed": {"r²SCAN+rVV10": 4.66, "PBEsol": 4.36, "LDA": 4.81, "RPBE": 3.85, "the_methods_agree_in_sign": "yes", "PBEsol_on_a_finer_k-mesh": 4.36}}, "polarised_downwards": {"outcome": "It stays polar, with 100% of the bulk's polarisation across its middle.", "shift_of_the_top's_electron_barrier_eV": {"r²SCAN+rVV10": -0.07, "PBEsol": -0.06, "LDA": -0.07, "RPBE": -0.06, "TASK": -0.09, "the_methods_agree_in_sign": "yes"}, "energy_of_the_change_eV_for_each_atom_removed": {"r²SCAN+rVV10": 4.51, "PBEsol": 4.24, "LDA": 4.73, "RPBE": 3.65, "the_methods_agree_in_sign": "yes", "PBEsol_on_a_finer_k-mesh": 4.28}}}, "polarised_upwards": {"outcome": "It stays polar, with 92% of the bulk's polarisation across its middle.", "between_the_outermost_cation_planes_A": 17.62, "barriers_at_the_bottom_and_top_eV": {"HSE06's edges on r²SCAN+rVV10's line-up": {"for_electrons": [1.79, 1.45], "for_holes": [3.77, 4.11]}, "r²SCAN+rVV10": {"for_electrons": [1.38, 1.04], "for_holes": [3.04, 3.39]}, "PBEsol": {"for_electrons": [1.16, 0.86], "for_holes": [2.7, 3.0]}, "LDA": {"for_electrons": [1.11, 0.82], "for_holes": [2.71, 3.0]}, "RPBE": {"for_electrons": [1.21, 0.9], "for_holes": [2.76, 3.06]}, "TASK": {"for_electrons": [1.66, 1.26], "for_holes": [3.47, 3.87]}, "PBEsol_on_a_finer_k-mesh": {"for_electrons": [1.16, 0.87], "for_holes": [2.7, 2.99]}}, "upward_field_in_the_film_MV_per_cm": {"r²SCAN+rVV10": -2.0, "PBEsol": -1.7, "LDA": -1.7, "RPBE": -1.7, "TASK": -2.3}, "r²SCAN+rVV10_in_the_middle": {"upward_polarisation_of_its_structure_at_no_field_uC_per_cm2": 50.1, "upward_displacement_field_uC_per_cm2": 49.2, "strain_across_the_film_percent": 0.0}, "r²SCAN+rVV10_cation_planes_from_the_bottom": {"height_A": [0.0, 2.51, 5.06, 7.61, 10.15, 12.69, 15.23, 17.62], "cations'_offset_above_their_layer's_anions_A": [null, 0.25, 0.27, 0.27, 0.27, 0.28, 0.27, null], "that_offset_in_the_bulk_A": [0.29, 0.29, 0.29, 0.29, 0.29, 0.29, 0.29, 0.29], "states_at_the_Fermi_level_per_eV_and_cation": [0.1, 0.0065, 0.00035, 4.6e-05, 0.00013, 0.002, 0.021, 0.23], "cations'_mean_Bader_charge_e": [2.44, 2.68, 2.68, 2.68, 2.68, 2.68, 2.67, 2.07]}, "r²SCAN+rVV10_interfaces": {"bottom": {"outermost_cations_to_the_electrode's_first_plane_A": 2.78, "that_plane's_buckling_A": 0.28, "outermost_non-metals'_heights_beyond_those_cations_A": {"O": [1.12, 1.18, 1.21, 1.35, 1.36, 1.49]}, "contacts_from_the_film_to_the_electrode": [{"pair": "O–Mo", "per_nm2": 18.8, "shortest_and_mean_A": [2.07, 2.18]}, {"pair": "Zr–Mo", "per_nm2": 27.5, "shortest_and_mean_A": [2.93, 3.43]}], "Bader_charge_of_the_electrode's_nearer_half_e_per_nm2": 3.01, "outermost_non-metals'_mean_Bader_charges_e": {"O": -1.25}, "search": "PET-MAD relaxed 192 structures, and DFT tried 4. In J/m² over the chosen one they had 0.00, 0.04, 0.07, 0.21 in r²SCAN+rVV10, roughly, and 0.00, 0.04, 0.13, 0.20 on PET-MAD."}, "top": {"outermost_cations_to_the_electrode's_first_plane_A": 2.46, "that_plane's_buckling_A": 0.28, "outermost_non-metals'_heights_beyond_those_cations_A": {"O": [0.17, 0.23, 0.96]}, "contacts_from_the_film_to_the_electrode": [{"pair": "O–Mo", "per_nm2": 6.3, "shortest_and_mean_A": [2.15, 2.21]}, {"pair": "Zr–Mo", "per_nm2": 28.8, "shortest_and_mean_A": [2.7, 3.18]}], "the_film_is_reconstructed_here": "Its atoms under the outermost cations lie up to 0.7 Å from the bulk's sites.", "Bader_charge_of_the_electrode's_nearer_half_e_per_nm2": -2.39, "outermost_non-metals'_mean_Bader_charges_e": {"O": -1.28}, "search": "PET-MAD relaxed 192 structures, and DFT tried 4. In J/m² over the chosen one they had 0.10, 0.07, 0.00, 0.14 in r²SCAN+rVV10, roughly, and -0.07, -0.04, 0.00, 0.03 on PET-MAD."}}, "r²SCAN+rVV10_structure": {"formula": "O93Zr48Mo55", "cell_A": [[5.269, 0.0, 0.0], [0.0, 15.177, 0.0], [1.188, 2.839, 31.5]], "only_these_atoms_are_printed": "those from 0.7 Å inside the outermost cations' planes to 3.7 Å outside", "atoms_x_y_z_A": "Mo 3.43 13.21 -2.93; Mo 0.68 14.72 -2.92; Mo 2.13 6.33 -2.88; Mo 4.95 5.01 -2.84; Mo 3.90 10.63 -2.83; Mo 2.45 3.50 -2.75; Mo 1.54 9.33 -2.71; Mo 0.98 11.90 -2.71; Mo 3.01 0.78 -2.69; Mo 5.21 2.11 -2.68; Mo 4.41 7.65 -2.65; O 1.36 4.95 -1.49; O 4.16 3.69 -1.36; O 3.40 9.20 -1.35; O 0.73 13.48 -1.21; O 3.31 14.37 -1.18; O 0.65 8.35 -1.12; Zr 5.09 15.06 -0.07; Zr 2.47 7.69 -0.02; Zr 2.45 12.77 -0.02; Zr 5.11 10.05 -0.01; Zr 2.62 2.54 0.03; Zr 5.15 5.03 0.08; O 0.84 1.58 0.62; Zr 5.13 7.46 17.55; Zr 5.24 12.56 17.58; Zr 2.52 10.19 17.58; Zr 0.08 2.70 17.62; Zr 2.69 0.12 17.65; Zr 2.75 4.78 17.75; O 2.05 2.06 17.80; O 4.62 0.82 17.85; O 1.72 6.50 18.58; Mo 1.86 2.33 19.97; Mo 0.43 10.58 19.98; Mo 2.72 12.01 20.01; Mo 3.57 6.65 20.02; Mo 4.67 0.89 20.02; Mo 1.14 5.07 20.08; Mo 0.94 7.87 20.09; Mo 4.17 3.77 20.09; Mo 3.40 9.30 20.12; Mo 5.08 13.33 20.23; Mo 2.26 14.67 20.25"}}, "polarised_downwards": {"outcome": "It stays polar, with 100% of the bulk's polarisation across its middle.", "between_the_outermost_cation_planes_A": 17.67, "barriers_at_the_bottom_and_top_eV": {"HSE06's edges on r²SCAN+rVV10's line-up": {"for_electrons": [1.82, 1.75], "for_holes": [3.73, 3.8]}, "r²SCAN+rVV10": {"for_electrons": [1.41, 1.34], "for_holes": [3.01, 3.07]}, "PBEsol": {"for_electrons": [1.18, 1.12], "for_holes": [2.67, 2.73]}, "LDA": {"for_electrons": [1.13, 1.07], "for_holes": [2.68, 2.73]}, "RPBE": {"for_electrons": [1.23, 1.17], "for_holes": [2.72, 2.78]}, "TASK": {"for_electrons": [1.69, 1.61], "for_holes": [3.43, 3.51]}, "PBEsol_on_a_finer_k-mesh": {"for_electrons": [1.19, 1.12], "for_holes": [2.66, 2.73]}}, "upward_field_in_the_film_MV_per_cm": {"r²SCAN+rVV10": -0.4, "PBEsol": -0.3, "LDA": -0.3, "RPBE": -0.4, "TASK": -0.5}, "r²SCAN+rVV10_in_the_middle": {"upward_polarisation_of_its_structure_at_no_field_uC_per_cm2": -54.2, "upward_displacement_field_uC_per_cm2": -54.4, "strain_across_the_film_percent": -0.1}, "r²SCAN+rVV10_cation_planes_from_the_bottom": {"height_A": [0.0, 2.48, 5.01, 7.55, 10.09, 12.63, 15.18, 17.67], "cations'_offset_above_their_layer's_anions_A": [null, -0.29, -0.3, -0.29, -0.29, -0.29, -0.28, null], "that_offset_in_the_bulk_A": [-0.29, -0.29, -0.29, -0.29, -0.29, -0.29, -0.29, -0.29], "states_at_the_Fermi_level_per_eV_and_cation": [0.15, 0.0072, 0.00059, 5.1e-05, 6.2e-05, 0.00062, 0.0092, 0.16], "cations'_mean_Bader_charge_e": [2.25, 2.67, 2.68, 2.68, 2.68, 2.68, 2.68, 2.31]}, "r²SCAN+rVV10_interfaces": {"bottom": {"outermost_cations_to_the_electrode's_first_plane_A": 2.55, "that_plane's_buckling_A": 0.41, "outermost_non-metals'_heights_beyond_those_cations_A": {"O": [0.25, 0.26, 0.47, 0.84, 0.85, 1.26]}, "contacts_from_the_film_to_the_electrode": [{"pair": "O–Mo", "per_nm2": 12.5, "shortest_and_mean_A": [2.09, 2.18]}, {"pair": "Zr–Mo", "per_nm2": 27.5, "shortest_and_mean_A": [2.79, 3.21]}], "the_film_is_reconstructed_here": "Its atoms under the outermost cations lie up to 0.8 Å from the bulk's sites.", "Bader_charge_of_the_electrode's_nearer_half_e_per_nm2": 0.51, "outermost_non-metals'_mean_Bader_charges_e": {"O": -1.26}, "search": "PET-MAD relaxed 192 structures, and DFT tried 4. In J/m² over the chosen one they had 0.16, 0.07, 0.00, 0.05 in r²SCAN+rVV10, roughly, and -0.09, -0.02, 0.00, 0.00 on PET-MAD."}, "top": {"outermost_cations_to_the_electrode's_first_plane_A": 2.72, "that_plane's_buckling_A": 0.28, "outermost_non-metals'_heights_beyond_those_cations_A": {"O": [1.17, 1.2, 1.32]}, "contacts_from_the_film_to_the_electrode": [{"pair": "O–Mo", "per_nm2": 8.8, "shortest_and_mean_A": [2.08, 2.16]}, {"pair": "Zr–Mo", "per_nm2": 26.3, "shortest_and_mean_A": [2.76, 3.36]}], "Bader_charge_of_the_electrode's_nearer_half_e_per_nm2": -0.35, "outermost_non-metals'_mean_Bader_charges_e": {"O": -1.26}, "search": "PET-MAD relaxed 192 structures, and DFT tried 4. In J/m² over the chosen one they had 0.00, 0.01, 0.01, 0.01 in r²SCAN+rVV10, roughly, and 0.00, 0.03, 0.03, 0.04 on PET-MAD."}}, "r²SCAN+rVV10_structure": {"formula": "O93Zr48Mo55", "cell_A": [[5.269, 0.0, 0.0], [0.0, 15.177, 0.0], [0.888, 5.455, 31.577]], "only_these_atoms_are_printed": "those from 0.7 Å inside the outermost cations' planes to 3.7 Å outside", "atoms_x_y_z_A": "Mo 5.21 12.18 -2.74; Mo 2.76 10.72 -2.70; Mo 0.90 6.60 -2.59; Mo 2.22 13.45 -2.57; Mo 1.23 3.82 -2.57; Mo 3.81 5.19 -2.56; Mo 1.56 1.09 -2.56; Mo 3.93 2.42 -2.55; Mo 4.57 14.93 -2.46; Mo 3.15 7.83 -2.38; Mo 0.46 9.47 -2.33; O 4.27 10.99 -1.26; O 3.55 13.67 -0.85; O 3.82 3.76 -0.84; O 1.15 3.94 -0.47; O 0.69 9.31 -0.26; O 3.27 8.16 -0.25; Zr 2.57 0.14 -0.08; Zr 5.26 2.39 -0.08; Zr 2.54 5.28 -0.08; Zr 5.20 7.45 -0.01; Zr 2.62 10.04 0.07; Zr 5.19 12.70 0.18; O 4.54 8.51 17.05; Zr 2.81 7.57 17.64; Zr 0.19 0.00 17.66; Zr 0.18 5.01 17.66; Zr 2.85 12.51 17.67; Zr 2.80 2.42 17.69; Zr 0.23 10.24 17.71; O 1.95 10.93 18.84; O 4.55 11.82 18.87; O 1.79 0.96 18.99; Mo 0.73 2.42 20.27; Mo 3.58 1.02 20.32; Mo 5.01 7.98 20.33; Mo 4.17 13.42 20.36; Mo 2.08 9.34 20.36; Mo 2.64 6.62 20.37; Mo 3.12 3.87 20.39; Mo 0.25 5.18 20.41; Mo 1.21 14.74 20.45; Mo 1.71 12.15 20.54; Mo 4.45 10.60 20.55"}}, "run_times": ["r²SCAN+rVV10 relaxation of the film's bulk crystal in VASP (12 atoms): 608 s on 32 vCPUs (AMD EPYC).", "r²SCAN+rVV10, PBEsol, LDA, RPBE, TASK band edges of the film's bulk crystal in VASP (12 atoms): 92 s on 32 vCPUs (AMD EPYC).", "HSE06 band edges of the film's bulk crystal in VASP (12 atoms): 2,387 s on 32 vCPUs (AMD EPYC).", "r²SCAN+rVV10 Berry phases and PBEsol optical permittivity of the film's bulk crystal in VASP (12 atoms): 736 s on 32 vCPUs (AMD EPYC).", "r²SCAN+rVV10 relaxation of an electrode's bulk crystal in VASP (2 atoms): 164 s on 16 vCPUs (AMD EPYC).", "r²SCAN+rVV10 relaxation and single points of a molecule in VASP (2 atoms): 313 s on 16 vCPUs (AMD EPYC).", "search for an interface's structure with the learned potential PET-MAD, 4 runs (124 to 127 atoms): 561 to 896 s each on 32 vCPUs (AMD EPYC).", "first relaxation of a capacitor with the learned potential PET-MAD, 18 runs (160 to 199 atoms): 13 to 83 s each on 8 vCPUs (AMD EPYC, Intel Xeon).", "r²SCAN+rVV10 relaxation of a capacitor in VASP, with steps from PET-MAD, 19 runs (160 to 199 atoms): 1,144 to 6,405 s each on 32 vCPUs (AMD EPYC, Intel Xeon).", "r²SCAN+rVV10 single point of a capacitor in VASP, with Bader charges by critic2, 3 runs (196 to 199 atoms): 1,140 to 1,369 s each on 32 vCPUs (AMD EPYC, Intel Xeon).", "PBEsol, LDA, RPBE single points of a capacitor in VASP, 3 runs (196 to 199 atoms): 898 to 1,703 s each on 32 vCPUs (AMD EPYC, Intel Xeon).", "PBEsol single point of a capacitor in VASP, 3 runs (196 to 199 atoms): 1,118 to 1,177 s each on 32 vCPUs (AMD EPYC, Intel Xeon).", "r²SCAN+rVV10 single point of a capacitor with spin in VASP, 3 runs (196 to 199 atoms): 2,459 to 2,571 s each on 32 vCPUs (AMD EPYC, Intel Xeon).", "TASK single point of a capacitor in VASP, 3 runs (196 to 199 atoms): 781 to 1,677 s each on 32 vCPUs (AMD EPYC).", "r²SCAN+rVV10 band edges and Berry phase of a crystal that repeats the film's middle in VASP, 3 runs (12 atoms): 67 to 127 s each on 32 vCPUs (AMD EPYC, Intel Xeon)."]}